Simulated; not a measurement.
{"formula": "CaRuSb2", "space_group": "P4/nmm", "property": "Mössbauer parameters", "of": {"nucleus": "121Sb"}, "method": {"name": "r²SCAN", "program": "dft", "known_error": "In our tests its isomer shifts missed 16 measured ones by 0.5 mm/s on average, and its quadrupole couplings missed 83 measured ones of various elements, three of them Sb's, by 10% in the median."}, "notes": ["The parameters are for atoms at rest. Velocities are for the γ ray of 37.13 keV. The coupling is eQVzz, for the ground level's tabulated quadrupole moment Q of −543 mb (Stone, IAEA, INDC(NDS)-0833, 2021). A site's number counts its element's sites in the structure's order.", "The isomer shift is against InSb, from the density at the nucleus by a straight line that is fitted to the measured shifts of 16 sites. In our tests that line put InSb itself at +0.47 mm/s, and not at zero. How well it ranks similar crystals hasn't been tested.", "Spin–orbit coupling is left out, which can move the gradients at and beside Sb. In our tests it moved some heavy elements' by next to nothing, and Bi's in Bi₂Se₃ by over half."], "caution": "Some of these results are doubtful; see the notes after them.", "structure": {"origin_choice": 2, "cell": {"a": 4.367, "c": 10.224}, "sites": [["Ca", "2c", 0.25, 0.25, 0.2486], ["Ru", "2a", 0.75, 0.25, 0], ["Sb", "2b", 0.75, 0.25, 0.5], ["Sb", "2c", 0.25, 0.25, 0.863]], "relaxed_in": "r²SCAN", "starting_structure": "a calculated one from the Alexandria database"}, "values": {"sites": {"Sb1": {"isomer_shift_mm_per_s": -1.52, "quadrupole_coupling_mm_per_s": 17.18, "Vzz_1e21_V_per_m2": -39.2, "asymmetry": 0, "Vzz_axis": "along c"}, "Sb2": {"isomer_shift_mm_per_s": 1.27, "quadrupole_coupling_mm_per_s": 0.85, "Vzz_1e21_V_per_m2": -1.95, "asymmetry": 0, "Vzz_axis": "along c"}}, "mean_isomer_shift_mm_per_s": -0.13}, "ground_state": {"method": "r²SCAN", "program": "dft", "energy_above_hull_meV_per_atom": 73, "magnetic_order": "none"}, "notes_on_the_results": {"notes": ["At Sb2, a coarser mesh of k-points changes the quadrupole coupling by 0.08 mm/s.", "By Löwdin's projections, Sb1's valence shell holds 1.71 s and 3.47 p electrons, of which the p orbital along the axis of Vzz holds 1.48 electrons, and the two across it 1.00 each on average; Sb2's valence shell holds 1.55 s and 3.47 p electrons, of which the p orbital along the axis of Vzz holds 1.18 electrons, and the two across it 1.15 each on average. These counts move charge from anions to cations, so they compare only between sites with like neighbours, and to about 0.03 electron. In our tests such counts followed large changes of a gradient, but not always those of about 10%. In a few test crystals an s electron was worth about −19 mm/s of shift, and a p electron +1."]}, "run_times": {"this_property": ["r²SCAN single point with electric field gradients (8 atoms, 2,028 k-points): 11 s on 16 vCPUs (AMD EPYC).", "r²SCAN single point with electric field gradients (8 atoms, 968 k-points): 24 s on 4 vCPUs (AMD EPYC).", "r²SCAN single point (8 atoms, 432 k-points): 21 s on 4 vCPUs (AMD EPYC).", "Together these used 5.9 vCPU-minutes."]}}